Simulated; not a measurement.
{"film": "amorphous In–Ga–Zn oxide (In:Ga:Zn = 1:1:2)", "defect": "one added H", "series": "Added H atoms in amorphous In–Ga–Zn oxide (In:Ga:Zn = 1:1:2), from site to site", "method": "Plane-wave PAW DFT in our DFT code, at the one k-point (¼, ¼, ¼) and at the film's own fixed lattice. r²SCAN found the structures, with the middle of a smooth cutoff at 330 eV in the searches and then at 540 eV. HSE06, DD-PBE0 and HISS are single points at those structures, at 510 eV. DD-PBE0 has 1/ε∞ = 0.28 of exact exchange, by the film's calculated ε∞, and HISS is a double range-separated hybrid. An even number of electrons was relaxed without spin, and then tested for a lower magnetic state in r²SCAN, but in the hybrids only at saddles with a narrow gap. \"HSE06, relaxed\" is no single point, but has each structure converged again in HSE06. At each charge DFT relaxed starting structures about the site, and for a full shell that stayed there a learned potential proposed more. The lowest form at the site was taken, which needn't be the lowest in the cell. Where hops were searched, it then settled, step by step, into any lower minimum that it reaches with its electrons kept, either over less than 0.2 eV or, if that minimum is no hop away, by a way no higher than its lowest hop. Values are for the settled form unless they say otherwise. H was searched throughout one sphere, of radius 3.5 Å about an O, so its forms lie at different places. At +1 it's a hydroxyl. At −1 it was searched as H⁻ on metal, and separately as a hydroxyl beside two electrons that metals trap within 4.2 Å of the H, and a level takes the lower of those in each method unless it says otherwise. That second search mostly began by drawing two metals together as the O between them made way. It had no learned potential, hops or settling, so how fast its form arises is unknown, and charge 0 wasn't started from it. A formation energy has the Fermi level at the conduction edge, counts O from ½O₂ and H from ½H₂ at rest, and has Kumagai and Oba's correction for a charge's images. A level (q/q′) is the Fermi level at which those charges tie. Levels are counted from the same method's conduction edge in the perfect cell, with its atoms at rest, so a negative one is in the gap and a positive one in the band. That edge is at Γ, from a 2×2×2 mesh. Electrons that spread over more than a quarter of the atoms are the band's, and give no value. Atoms' shares and charges, lengths and harmonic wavenumbers are r²SCAN's. A free energy adds the ideal gas and three modes for each atom that comes or goes, and no other change in the film's vibrations or edges. To see whether the glass itself had relaxed, each full shell's form was undone, with any missing O put back in the best of up to 25 holes. A form one hop away wasn't, and may include such a gain. It's the end of one of the lowest few hops, and others may end lower. In, Ga and Zn count as bonded to O within 2.65, 2.35 and 2.5 Å, and to H within 2.45, 2.2 and 2.25. A bond to O is broken or made if it passes that by 0.15 Å on both sides. Coordinates are in Å from the O, the vacant site, the H or the middle of two H.", "film's_making": "The film is modelled by 8 cubic, periodic and stoichiometric cells of 162 atoms, with no surface and no hydrogen of their own. A learned potential cooled each from a melt, at 30 K/ps from 1,900 to 700 K, at no pressure. Most compositions were cooled more slowly, but those like this one then tend to crystallise. r²SCAN relaxed the cells to zero pressure, though a cube keeps a shear stress of about 1 GPa, and aged them: it put a vacancy (neutral, and +2) or a proton at each O, or a hydride beside each metal atom, relaxed, undid that and relaxed again, and kept any form that was over 0.04 eV lower with no O–O or metal–metal bond. A wider search can still find lower ones. A sputtered or ALD film isn't made so, and its structure may differ.", "known_errors": "At 34 sites r²SCAN's search was repeated with twice the effort and another seed. Of their 60 forms, 49 kept their energy within 0.05 eV. Seven came out lower, by up to 0.4 eV (about 30% of r²SCAN's gap), and four higher, by up to 0.75. Forms in five compositions were relaxed again in cells eight times as large, in r²SCAN at the lower cutoff and with no new search. Some bare vacancies then gave their electrons to the band, and fell by 0.4 to 1.5 eV (30% of r²SCAN's gap or more), so the small cell can hold forms that a film wouldn't. They were all three neutral ones whose filled level lay within 0.3 eV of the conduction edge, three of 13 from there to 0.7, and seven of nine at +1 within 0.6, but none of 13 deeper forms. With electrons kept at the defect, 39 levels moved by 0.05 eV (root mean square; 4% of that gap), and 81 formation energies by 0.06, but 20 others, in which more than five atoms move over 0.5 Å, by 0.18 (15%). At the same structures, 16 r²SCAN levels differed in VASP by 0.04 eV, and 40 formation energies by 0.07 (root mean squares; 3 and 5% of the gap). From each method's conduction edge, 29 levels lay on average 0.57 eV higher in r²SCAN than in the RPA with G₀W₀'s edge, and 0.40 higher in HSE06 (19 and 14% of G₀W₀'s gap). DD-PBE0's and HISS's differed from the RPA's by 2 and 5% of it (root mean squares), though their gaps are 17% wider. Those tests were made before the hydroxyl was searched at −1. With about twice the starts its energy stayed within 0.05 eV at 17 of 24 sites, fell at six, by up to 0.3 eV (about 25% of r²SCAN's gap), and rose at one, by 0.4. A site then also starts from the whole cell's other minima, which lowered about one in eight, by a median of 0.3 eV and up to 1.2. Others may be missed by as much. In cells eight times as large, 20 forms with two electrons trapped beside one H were relaxed again too. Five of the nine whose filled level lay over r²SCAN's conduction edge or within 0.3 eV of it gave them to the band, but none of 11 deeper ones. With their electrons kept, their levels moved by 0.05 eV (root mean square; 3% of r²SCAN's gap). With the hydroxyl, 13 r²SCAN levels differed in VASP by 0.02 eV (2% of the gap), and 11 lay on average 0.57 eV over the RPA's, HSE06's 0.36 over, DD-PBE0's 0.04 under and HISS's 0.06 over (19, 12, 1 and 2% of G₀W₀'s gap). The correction for images puts its whole charge at the H, which by a model of two point charges lowers its level by about 0.02 eV.", "lab_check": "We found no measured thermodynamic level or formation energy of this defect in an amorphous film, so those and their trends with composition are unchecked. r²SCAN and HSE06 make H a shallow donor in crystalline ZnO, In₂O₃ and β-Ga₂O₃, as H or muonium is observed to be, while DD-PBE0 and HISS put its (+1/−1) level 0.3 eV under β-Ga₂O₃'s conduction edge. In dense amorphous InGaZnO₄ each method makes the lowest H⁺ stabler than the lowest H⁻ up to the conduction edge, in all eight cells, and in HSE06 no neutral atom was stable at any of 58 sites, as measured carriers and muons imply. A hydroxyl beside two trapped electrons, which was searched after that check, is stabler than the cell's lowest H⁺ at the edge in one of them in DD-PBE0 and HISS, and in none in r²SCAN or HSE06. With no bar set, H⁻'s filled level there (at the 50 or so sites where it stood out from the valence band) was on average 27% shallower in HSE06 than a measured state that grows with H but may be OH's, and 3 to 6% deeper in HISS and DD-PBE0. Five of hydrogen's harmonic wavenumbers in crystalline ZnO and In₂O₃ were 5.3% from measured ones in r²SCAN (root mean square, with the stretches' anharmonicity taken out), which just misses our bar of 5%. HSE06's gap of amorphous InGaZnO₄ is 21% under measured ones, and DD-PBE0's and HISS's are 8 to 9% over.", "cell": {"atoms": "In18 Ga18 Zn36 O90", "side_Å": 12.91, "film's_density_g/cm³": 5.67}, "site": "cell 7, site 89, an O that was chosen at random, apart from its cell's others", "cell's_gap_eV": {"r²SCAN": 1.4, "HSE06": 2.58, "DD-PBE0": 3.57, "HISS": 3.47, "HSE06, relaxed": 2.64}, "calculated_static_permittivity_in_the_correction": 11.5, "charges": [{"charge": "+1", "starting_structures": "51, of which 21 went to another place or bonding", "hydrogen_is": "a hydroxyl", "hydrogen": [{"nearest_O_Å": 0.982, "next_O_Å": 1.79, "between_those_O_Å": 2.67, "nearest_O's_metals": "Zn at 1.97 Å (4 O), Zn at 2.00 Å (4 O), Zn at 2.38 Å (4 O)", "Bader_charge_e": 0.62}], "from_the_chosen_site_Å": 3.37, "film's_change": {"furthest_move": "Zn by 0.83 Å", "move_over_0.5_Å": "1 Zn and 1 O", "bonds_broken": "1 In–O and 1 Zn–O", "bonds_made": "1 In–O and 1 Zn–O"}, "atoms_within_3.5_Å_xyz": "H 0.00 0.00 0.00; O 0.97 -0.06 0.12; O -1.59 0.25 0.80; Zn 0.97 -1.71 1.26; Zn 1.53 1.80 0.46; O -1.64 -1.66 -1.45; Ga -2.70 -0.69 -0.33; Zn 2.62 -0.18 -1.58; Ga -1.98 1.96 1.54; O 1.79 -1.77 -2.02; O -0.07 -1.51 2.92; O 0.71 -3.30 0.21; O -1.51 2.47 -1.78; O -0.74 3.22 1.10; O 1.63 1.90 2.42", "H's_wavenumbers_cm⁻¹": [3421, 1119, 625], "formation_energy_eV": {"r²SCAN": -0.89, "HSE06": -0.69, "DD-PBE0": -0.26, "HISS": -0.31, "HSE06, relaxed": -0.66}, "of_which_the_images'_correction_in_r²SCAN_eV": 0.12, "to_add_for_a_free_energy_eV": {"for its H, against 0.05 bar of H₂": {"100 °C": 0.44}}}, {"charge": "0", "searched_without": "any start from the hydroxyl beside trapped electrons, which with one electron may be a form too, and the lowest", "starting_structures": "2, of which 1 gave electrons to the conduction band", "hydrogen_is": "H on metal", "hydrogen": [{"nearest_O_Å": 2.374, "its_metals": "Zn at 1.65 Å (3 O), Zn at 2.11 Å (4 O)", "Bader_charge_e": -0.18}], "from_the_chosen_site_Å": 3.18, "film's_change": {"furthest_move": "Zn by 0.41 Å"}, "formation_energy_eV": {"r²SCAN": 1.78, "HSE06": 2.15, "DD-PBE0": 2.19, "HISS": 2.27}}, {"charge": "−1", "searched_as": "H⁻ on metal", "starting_structures": "45, of which 7 went to another place or bonding and 2 gave electrons to the conduction band", "hydrogen_is": "H on metal", "hydrogen": [{"nearest_O_Å": 2.576, "its_metals": "Zn at 1.68 Å (3 O), Zn at 1.81 Å (3 O)", "Bader_charge_e": -0.43}], "from_the_chosen_site_Å": 3.31, "film's_change": {"furthest_move": "Zn by 0.54 Å", "move_over_0.5_Å": "1 Zn"}, "atoms_within_3.5_Å_xyz": "H 0.00 0.00 0.00; Zn 0.40 -1.54 0.53; Zn 1.36 0.23 -1.17; O 2.18 -1.31 -0.38; O -1.94 -1.19 -1.50; O -0.11 2.01 1.84; Zn 0.14 0.30 2.76; O 0.50 -0.04 -2.95; Zn 0.61 2.93 -0.24; In -2.54 0.86 -1.36; O -0.04 -1.70 2.54; O -1.38 2.63 -0.74; O 2.21 1.95 -0.85; O 2.01 -0.28 2.42; O -3.11 0.96 0.68; O -0.14 -3.34 0.26", "H's_wavenumbers_cm⁻¹": [1331, 1030, 640], "highest_filled_Kohn–Sham_level_with_over_8%_on_H,_where_near_or_over_the_valence_edge_eV": {"r²SCAN": -0.97, "HSE06": -1.96, "DD-PBE0": -2.92, "HISS": -2.69, "HSE06, relaxed": -2.01}, "formation_energy_eV": {"r²SCAN": 0.82, "HSE06": 0.66, "DD-PBE0": 0.24, "HISS": 0.3, "HSE06, relaxed": 0.63}, "of_which_the_images'_correction_in_r²SCAN_eV": 0.12, "to_add_for_a_free_energy_eV": {"for its H, against 0.05 bar of H₂": {"100 °C": 0.3, "250 °C": 0.42}}}, {"charge": "−1", "searched_as": "a hydroxyl beside two trapped electrons", "starting_structures": "96, of which 35 gave electrons to the conduction band, 11 trapped their charge elsewhere in the film and 15 went to another place or bonding", "hydrogen_is": "a hydroxyl", "hydrogen": [{"nearest_O_Å": 0.989, "next_O_Å": 1.68, "between_those_O_Å": 2.65, "nearest_O's_metals": "Zn at 1.99 Å (4 O), Zn at 2.14 Å (5 O), In at 2.26 Å (5 O)", "Bader_charge_e": 0.61}], "trapped_electrons": {"of_the_highest_filled_level": "Ga with 3 O has 25% (and gains 0.75 e), In with 4 O has 10% (and gains 0.32 e)", "closest_of_those_metals": "Ga–In at 2.67 Å, against 3.15 in the perfect film"}, "from_the_chosen_site_Å": 3.04, "film's_change": {"furthest_move": "O by 3.37 Å", "move_over_0.5_Å": "1 O, 2 Zn and 1 In", "bonds_broken": "1 In–O, 1 Ga–O and 1 Zn–O", "bonds_made": "1 In–O and 2 Zn–O"}, "atoms_within_3.5_Å_xyz": "H 0.00 0.00 0.00; O -0.11 -0.66 -0.73; O -0.11 1.01 1.33; Zn 0.47 -2.43 -0.03; Zn -0.46 -0.56 2.46; O -1.19 1.89 -1.30; Zn 0.82 2.23 -1.07; Zn 1.66 -0.64 -1.93; In -2.04 -0.15 -1.79; In -1.94 1.90 0.79; O -2.96 0.15 0.10; O 2.34 1.13 -1.52; O 0.08 -2.40 2.00; O 2.27 -2.10 -0.83", "H's_wavenumbers_cm⁻¹": [3208, 1124, 985], "trapped_electrons'_Kohn–Sham_level_eV": {"r²SCAN": -0.27, "HSE06": -0.85, "DD-PBE0": -1.72, "HISS": -1.31, "HSE06, relaxed": -0.98}, "formation_energy_eV": {"r²SCAN": 0.33, "HSE06": 0.09, "DD-PBE0": -0.3, "HISS": -0.1, "HSE06, relaxed": 0.06}, "of_which_the_images'_correction_in_r²SCAN_eV": 0.09, "to_add_for_a_free_energy_eV": {"for its H, against 0.05 bar of H₂": {"100 °C": 0.45}}, "relaxed_at_+1,_in_r²SCAN_at_the_lower_cutoff": {"over_the_form_given_at_+1_eV": 0.69, "film's_furthest_atom_from_its_first_place_Å": 3.32}}], "level_(+1/−1)_from_the_conduction_edge_eV": {"r²SCAN": 0.61, "HSE06": 0.39, "DD-PBE0": -0.02, "HISS": 0.11, "HSE06, relaxed": 0.36}, "that_level_with_each_form_at_−1_eV": {"searched as H⁻ on metal": {"r²SCAN": 0.86, "HSE06": 0.67, "DD-PBE0": 0.25, "HISS": 0.31, "HSE06, relaxed": 0.65}, "searched as a hydroxyl beside two trapped electrons": {"r²SCAN": 0.61, "HSE06": 0.39, "DD-PBE0": -0.02, "HISS": 0.11, "HSE06, relaxed": 0.36}}, "stable_charge_at_the_conduction_edge,_before_any_hop": {"r²SCAN": "+1", "HSE06": "+1", "DD-PBE0": "−1", "HISS": "+1", "HSE06, relaxed": "+1"}, "those_methods_agree_on_it": false, "notes": ["At charge 0, in relaxed HSE06, the electrons lie in the conduction band, so there is no value.", "At charge 0, the program warns of gap_may_close in relaxed HSE06.", "At charge 0, relaxing in HSE06 led to another structure, with a move of 1.8 Å, so that has no value.", "In the second form at −1, in r²SCAN, the highest filled level lies over the conduction edge or within 0.3 eV of it, so in a larger cell the band may take its electrons.", "In the second form at −1, a start whose charge was trapped further off, and so doesn't count as this defect's, lay 0.3 eV lower in the search.", "In the second form at −1, the film doesn't go back once the defect is undone, but in r²SCAN stays 1.98 eV over where it began."], "note_on_the_runs": "A run of rough relaxations has up to four, with the time of all and the steps of the longest.", "run_times": ["rough r²SCAN relaxations of a search, in our DFT code, 30 runs (162 to 163 atoms): 50 to 542 s each on 8 vCPUs (AMD EPYC).", "relaxations with a learned potential, and not DFT, 2 runs (163 atoms): 4 to 7 s each on one shared H100.", "r²SCAN relaxation and single point, in our DFT code, 5 runs (162 to 163 atoms): 160 to 435 s each on 8 vCPUs (AMD EPYC, Intel Xeon).", "single points in HSE06, DD-PBE0, HISS, with the search for lower states, in our DFT code, 4 runs (162 to 163 atoms): 43 to 149 s each on one H200.", "HSE06 relaxation and single point, in our DFT code, 4 runs (162 to 163 atoms): 20 to 79 s each on one H200.", "r²SCAN force constants by finite differences, in our DFT code, 3 runs (163 atoms): 239 to 1,331 s each on 8 vCPUs (AMD EPYC, Intel Xeon).", "the molecule H₂ in each method, in our DFT code (2 atoms): 43 s on one H200.", "rough r²SCAN relaxations of a search, in our DFT code, 26 runs (162 to 163 atoms): 122 to 1,752 s each on 4 vCPUs (AMD EPYC, Intel Xeon).", "single points in HSE06, DD-PBE0, HISS, with the search for lower states, in our DFT code (163 atoms): 49 s on one H100.", "HSE06 relaxation and single point, in our DFT code (163 atoms): 26 s on one H100.", "r²SCAN relaxation and single point, in our DFT code (162 atoms): 19 s on one H200.", "single points in r²SCAN, HSE06, DD-PBE0, HISS, with the search for lower states, in our DFT code (162 atoms): 115 s on one H200.", "single points in HSE06, with the search for lower states, in our DFT code (162 atoms): 37 s on one H200."]}